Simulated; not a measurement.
{"series": "Ions by the loss of Cl from WClBrₙ, in the gas", "what_changes": "the number of Br ligands, n", "about": "These values are gathered from the members' own records, and the series may have further members that aren't given here. A pair of members is compared in the methods that have both. The methods disagree on it if two put it in opposite orders, each by more than any stated margin, and it's otherwise too close to tell if one is within that margin. Signs are counted likewise. A percentage is null where the mean size is within the margin. Agreement between methods doesn't show that they're right.", "quantities": [{"quantity": "the threshold at 0 K of dissociative attachment, with the electron on what is lost, in eV", "methods_and_checks": ["A threshold is the least energy that an electron has to bring for the parts at rest, with no barrier or resonance calculated, and a negative one means that the step gives out energy. Single points in PySCF, in a triple-zeta basis with diffuse functions (quadruple zeta for CCSD(T)), on ωB97X-D3(BJ) structures, with a shared spin–orbit shift and, unless the value is vertical, zero-point energy. A member may never have been made. Each ion has the lowest form that any start reached. Other isomers weren't searched for, and may lie lower. Thresholds of attachment aren't checked against measurements."], "members": [{"member": "e⁻ + WCl → W + Cl⁻", "note": "The quintet of W lies too close to its septet to be sure of its spin.", "ωB97M-V": 0.7, "PBE0-D3(BJ)": 0.66, "r²SCAN-D4": 0.67, "B2GP-PLYP-D3(BJ)": 0.82, "CCSD(T)": 0.62}, {"member": "e⁻ + WClBr → WBr + Cl⁻", "note": "The triplet of WClBr lies too close to its quintet to be sure of its spin.", "ωB97M-V": 0.96, "PBE0-D3(BJ)": 0.97, "r²SCAN-D4": 0.98, "B2GP-PLYP-D3(BJ)": 1.07, "CCSD(T)": 0.95}, {"member": "e⁻ + WClBr2 → WBr2 + Cl⁻", "ωB97M-V": 0.85, "PBE0-D3(BJ)": 0.9, "r²SCAN-D4": 0.93, "B2GP-PLYP-D3(BJ)": 0.99, "CCSD(T)": 0.83}, {"member": "e⁻ + WClBr3 → WBr3 + Cl⁻", "ωB97M-V": 0.26, "PBE0-D3(BJ)": 0.38, "r²SCAN-D4": 0.51, "B2GP-PLYP-D3(BJ)": 0.5, "CCSD(T)": 0.27}, {"member": "e⁻ + WClBr4 → WBr4 + Cl⁻", "ωB97M-V": -1.04, "PBE0-D3(BJ)": -0.82, "r²SCAN-D4": -0.76, "B2GP-PLYP-D3(BJ)": -0.69, "CCSD(T)": -0.89}], "agreement": {"margin": 0.05, "all methods": {"on_each_member's_sign": {"agree": 5, "disagree": 0}, "on_each_pair's_order": {"agree": 9, "disagree": 0, "too_close_to_tell": 1}}, "PBE0-D3(BJ) against ωB97M-V": {"on_each_member's_sign": {"agree": 5, "disagree": 0}, "on_each_pair's_order": {"agree": 10, "disagree": 0}, "mean_difference": 0.072, "mean_absolute_difference_as_percent_of_the_mean_size": 11.5, "mean_absolute_difference_in_changes_between_members_as_percent_of_their_mean_size": 13.7}, "r²SCAN-D4 against ωB97M-V": {"on_each_member's_sign": {"agree": 5, "disagree": 0}, "on_each_pair's_order": {"agree": 9, "disagree": 0, "too_close_to_tell": 1}, "mean_difference": 0.12, "mean_absolute_difference_as_percent_of_the_mean_size": 17.3, "mean_absolute_difference_in_changes_between_members_as_percent_of_their_mean_size": 18.5}, "B2GP-PLYP-D3(BJ) against ωB97M-V": {"on_each_member's_sign": {"agree": 5, "disagree": 0}, "on_each_pair's_order": {"agree": 10, "disagree": 0}, "mean_difference": 0.192, "mean_absolute_difference_as_percent_of_the_mean_size": 25.2, "mean_absolute_difference_in_changes_between_members_as_percent_of_their_mean_size": 13.1}, "CCSD(T) against ωB97M-V": {"on_each_member's_sign": {"agree": 5, "disagree": 0}, "on_each_pair's_order": {"agree": 10, "disagree": 0}, "mean_difference": 0.01, "mean_absolute_difference_as_percent_of_the_mean_size": 7.1, "mean_absolute_difference_in_changes_between_members_as_percent_of_their_mean_size": 10.7}}}, {"quantity": "the threshold at 0 K of dissociative ionisation, in eV", "methods_and_checks": ["A threshold is the least energy that an electron has to bring for the parts at rest, with no barrier or resonance calculated, and a negative one means that the step gives out energy. Single points in PySCF, in a triple-zeta basis with diffuse functions (quadruple zeta for CCSD(T)), on ωB97X-D3(BJ) structures, with a shared spin–orbit shift and, unless the value is vertical, zero-point energy. A member may never have been made. Each ion has the lowest form that any start reached. Other isomers weren't searched for, and may lie lower. The check that follows covers only the members that are marked as within it. On 16 measured thresholds of dissociative ionisation (of halomethanes, three hydrides and three carbonyls), ωB97M-V is off by a mean of 0.25 eV (2.1%), which passes the limit of 3% that was set beforehand, as do its trends."], "members": [{"member": "e⁻ + WCl → W⁺ + Cl + 2 e⁻", "note": "The spin–orbit shift, which is only rough for a transition metal's ions, is 0.26 eV for this value.", "ωB97M-V": 11.86, "PBE0-D3(BJ)": 12.0, "r²SCAN-D4": 12.16, "B2GP-PLYP-D3(BJ)": 11.85, "CCSD(T)": 11.78}, {"member": "e⁻ + WClBr → WBr⁺ + Cl + 2 e⁻", "note": "The triplet of WClBr lies too close to its quintet to be sure of its spin.", "ωB97M-V": 12.36, "PBE0-D3(BJ)": 12.33, "r²SCAN-D4": 12.4, "B2GP-PLYP-D3(BJ)": 12.3, "CCSD(T)": 12.27}, {"member": "e⁻ + WClBr2 → WBr2⁺ + Cl + 2 e⁻", "ωB97M-V": 12.37, "PBE0-D3(BJ)": 12.28, "r²SCAN-D4": 12.26, "B2GP-PLYP-D3(BJ)": 12.25, "CCSD(T)": 12.19}, {"member": "e⁻ + WClBr3 → WBr3⁺ + Cl + 2 e⁻", "note": "The singlet of WBr3⁺ lies too close to its triplet to be sure of its spin.", "ωB97M-V": 11.94, "PBE0-D3(BJ)": 11.86, "r²SCAN-D4": 11.87, "B2GP-PLYP-D3(BJ)": 11.83, "CCSD(T)": 11.78}, {"member": "e⁻ + WClBr4 → WBr4⁺ + Cl + 2 e⁻", "ωB97M-V": 10.55, "PBE0-D3(BJ)": 10.49, "r²SCAN-D4": 10.48, "B2GP-PLYP-D3(BJ)": 10.41, "CCSD(T)": 10.44}], "agreement": {"margin": 0.05, "all methods": {"on_each_member's_sign": {"agree": 5, "disagree": 0}, "on_each_pair's_order": {"agree": 8, "disagree": 1, "too_close_to_tell": 1}}, "PBE0-D3(BJ) against ωB97M-V": {"on_each_member's_sign": {"agree": 5, "disagree": 0}, "on_each_pair's_order": {"agree": 8, "disagree": 1, "too_close_to_tell": 1}, "mean_difference": -0.024, "mean_absolute_difference_as_percent_of_the_mean_size": 0.7, "mean_absolute_difference_in_changes_between_members_as_percent_of_their_mean_size": 12.3}, "r²SCAN-D4 against ωB97M-V": {"on_each_member's_sign": {"agree": 5, "disagree": 0}, "on_each_pair's_order": {"agree": 8, "disagree": 1, "too_close_to_tell": 1}, "mean_difference": 0.018, "mean_absolute_difference_as_percent_of_the_mean_size": 1.0, "mean_absolute_difference_in_changes_between_members_as_percent_of_their_mean_size": 22.5}, "B2GP-PLYP-D3(BJ) against ωB97M-V": {"on_each_member's_sign": {"agree": 5, "disagree": 0}, "on_each_pair's_order": {"agree": 8, "disagree": 0, "too_close_to_tell": 2}, "mean_difference": -0.088, "mean_absolute_difference_as_percent_of_the_mean_size": 0.7, "mean_absolute_difference_in_changes_between_members_as_percent_of_their_mean_size": 7.7}, "CCSD(T) against ωB97M-V": {"on_each_member's_sign": {"agree": 5, "disagree": 0}, "on_each_pair's_order": {"agree": 8, "disagree": 0, "too_close_to_tell": 2}, "mean_difference": -0.124, "mean_absolute_difference_as_percent_of_the_mean_size": 1.0, "mean_absolute_difference_in_changes_between_members_as_percent_of_their_mean_size": 6.5}}}, {"quantity": "the threshold at 0 K of dissociative attachment, with the electron on what remains, in eV", "methods_and_checks": ["A threshold is the least energy that an electron has to bring for the parts at rest, with no barrier or resonance calculated, and a negative one means that the step gives out energy. Single points in PySCF, in a triple-zeta basis with diffuse functions (quadruple zeta for CCSD(T)), on ωB97X-D3(BJ) structures, with a shared spin–orbit shift and, unless the value is vertical, zero-point energy. A member may never have been made. Each ion has the lowest form that any start reached. Other isomers weren't searched for, and may lie lower. Thresholds of attachment aren't checked against measurements."], "members": [{"member": "e⁻ + WCl → W⁻ + Cl", "ωB97M-V": 3.22, "PBE0-D3(BJ)": 3.42, "r²SCAN-D4": 3.55, "B2GP-PLYP-D3(BJ)": 3.31, "CCSD(T)": 3.04}, {"member": "e⁻ + WClBr → WBr⁻ + Cl", "note": "The methods disagree on the spin of WBr⁻: the septet is lower in r²SCAN-D4, by up to 0.07 eV. The relaxed WBr⁻ is taken as the quintet in every method. The triplet of WClBr lies too close to its quintet to be sure of its spin.", "ωB97M-V": 2.81, "PBE0-D3(BJ)": 3.08, "r²SCAN-D4": 3.21, "B2GP-PLYP-D3(BJ)": 2.99, "CCSD(T)": 2.75}, {"member": "e⁻ + WClBr2 → WBr2⁻ + Cl", "note": "The quartet of WBr2⁻ lies too close to its sextet to be sure of its spin.", "ωB97M-V": 2.43, "PBE0-D3(BJ)": 2.37, "r²SCAN-D4": 2.5, "B2GP-PLYP-D3(BJ)": 2.54, "CCSD(T)": 2.27}, {"member": "e⁻ + WClBr3 → WBr3⁻ + Cl", "ωB97M-V": 1.73, "PBE0-D3(BJ)": 1.88, "r²SCAN-D4": 2.13, "B2GP-PLYP-D3(BJ)": 2.06, "CCSD(T)": 1.7}, {"member": "e⁻ + WClBr4 → WBr4⁻ + Cl", "note": "CCSD(T) is unsure, since its triples move it by 0.65 eV for this value.", "ωB97M-V": 0.07, "PBE0-D3(BJ)": 0.44, "r²SCAN-D4": 0.72, "B2GP-PLYP-D3(BJ)": 0.65, "CCSD(T)": 0.24}], "agreement": {"margin": 0.05, "all methods": {"on_each_member's_sign": {"agree": 5, "disagree": 0}, "on_each_pair's_order": {"agree": 10, "disagree": 0}}, "PBE0-D3(BJ) against ωB97M-V": {"on_each_member's_sign": {"agree": 5, "disagree": 0}, "on_each_pair's_order": {"agree": 10, "disagree": 0}, "mean_difference": 0.186, "mean_absolute_difference_as_percent_of_the_mean_size": 10.2, "mean_absolute_difference_in_changes_between_members_as_percent_of_their_mean_size": 13.3}, "r²SCAN-D4 against ωB97M-V": {"on_each_member's_sign": {"agree": 5, "disagree": 0}, "on_each_pair's_order": {"agree": 10, "disagree": 0}, "mean_difference": 0.37, "mean_absolute_difference_as_percent_of_the_mean_size": 18.0, "mean_absolute_difference_in_changes_between_members_as_percent_of_their_mean_size": 16.7}, "B2GP-PLYP-D3(BJ) against ωB97M-V": {"on_each_member's_sign": {"agree": 5, "disagree": 0}, "on_each_pair's_order": {"agree": 10, "disagree": 0}, "mean_difference": 0.258, "mean_absolute_difference_as_percent_of_the_mean_size": 12.6, "mean_absolute_difference_in_changes_between_members_as_percent_of_their_mean_size": 16.3}, "CCSD(T) against ωB97M-V": {"on_each_member's_sign": {"agree": 5, "disagree": 0}, "on_each_pair's_order": {"agree": 10, "disagree": 0}, "mean_difference": -0.052, "mean_absolute_difference_as_percent_of_the_mean_size": 5.8, "mean_absolute_difference_in_changes_between_members_as_percent_of_their_mean_size": 11.2}}}]}